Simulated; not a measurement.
{"material": "amorphous SiO₂/largely crystalline HfO₂ with an oxide layer of 75% Sr and 25% B", "family": "dipole layers between amorphous silica and largely crystalline hafnia", "design": {"dopant": "B", "codopant": "Sr", "share": 75}, "added_cations_1e14_per_cm2": {"B": 1.81, "Sr": 5.44}, "method": "Learned potentials made this structure. NEP89 quenched the two films, and PET-MAD relaxed them, and then, with every mass set to 25 u, melted the middle of the stack at 5000 K, held it at 3200 K for 4.5 ps, cooled it to 1400 K in 9 ps and then to 100 K, and relaxed it. r²SCAN at 500 eV (PAW, Γ point, dipole correction) then relaxed it for up to 12 steps, towards 0.12 eV/Å. Atoms tagged 0 stayed where the potentials put them, and those tagged 2 moved as one body. The undoped stacks' and crystalline oxides' values were calculated beforehand in the DFT code, with the same PAW files. A threshold shift is the vacuum step of a blank, which is the same stack with a layer of HfO₂, less this stack's.", "check_against_measurements": "This method missed its check: for six elements, differences between mean shifts were 0.32 V off, where 0.25 was allowed and predicting no change gives 0.44. That supports a large change's direction, and not its size. The other quantities are unchecked. No measured shift was compared for B. Measured with Sr alone, in other stacks: the most negative of five caps of unknown dose (Kirsch et al., Applied Physics Letters, 2008), whose shifts were 0.25 to 0.6 V in size (Sivasubramani et al., VLSI Symposium 2007).", "limits": "There is no silicon channel, gate metal or fixed charge, and the layer was put at the interface by hand. The potentials have no explicit long-range electrostatics. PET-MAD's energies favour large dipoles more than r²SCAN's do, so it probably exaggerates differences between layers. The slab's free faces can set its gap. The melt's height is fixed by an assumed volume for each oxide, which the added thickness mostly repeats.", "note": "This is one small glass. Its step scatters from glass to glass by 0.6 to 1.2 V, depending on the layer, so only the mean of many is a prediction. A state's shares are as the DFT code divides it among the atoms, and another division would give other shares.", "zero_of_the_shifts": "The blank only adds HfO₂ to HfO₂, which should shift nothing, yet its vacuum step lies 0.26 ± 0.05 V from that of the stack with no layer, for an unknown cause. So the zero of these shifts is unsure by about that much, and those from the blank were mostly more negative than the measured ones.", "threshold_shift_of_all_cells_V": {"mean": -0.932, "standard_error": 0.089, "cells": 127, "mean_from_the_stack_with_no_layer": -0.661}, "r2SCAN": {"vacuum_step_hafnia_less_silica_eV": -1.502, "slab_gap_eV": 3.958, "highest_filled_state_shares": {"O": 0.94, "Si": 0.05, "Hf": 0.0, "B": 0.0, "Sr": 0.01}, "lowest_empty_state_shares": {"O": 0.4, "Si": 0.0, "Hf": 0.6, "B": 0.0, "Sr": 0.0}, "threshold_shift_V": -0.2, "largest_force_left_eV_per_angstrom": 0.093, "dopants": {"B": {"effective_coordination_number": 2.94, "oxygen_bond_angstrom": 1.375, "share_of_its_oxygens_on_Si": 0.67, "share_of_its_oxygens_on_Hf": 0.33}, "Sr": {"effective_coordination_number": 5.19, "oxygen_bond_angstrom": 2.473, "share_of_its_oxygens_on_Si": 0.62, "share_of_its_oxygens_on_Hf": 0.5}}, "Si_O_Si_bridges": 40, "oxygens_on_one_Si": 16, "O_O_bonds": 0}, "structure_from_the_learned_potentials": {"cell_angstrom": [10.5, 10.5, 29.0], "elements": "O O O O O Si Si Si Si O Si Si O O O O O O O O Si Si O O Si Si O O O O Si O O Si Si O O Si O O Si Si Si Si O Si O O O O O O Si Si O O O Si O O O O O Si O O O O O Si O O Hf O Hf Hf Hf Hf O O O O O O O O O O O Hf O O O O O O O O O O O O O O Hf Hf Hf O O O O O Hf Hf Hf O O O O O Hf Hf Hf Hf Hf Hf O Hf O Hf Hf O O O O O Hf Hf O O Hf O O O B Sr Sr O O O B Sr Sr O O O Sr Sr O O O", "tags": "01101001111001001110010101100011110000111111101110000111000000000011100122111121112121122122212112121221121221212121121212212222112211112122211211111111111111111", "positions_angstrom": [[1.5, 6.109, 8.679], [2.564, 2.142, 17.584], [5.817, 10.434, 13.692], [9.453, 1.032, 5.352], [7.647, 7.358, 12.44], [4.208, 8.184, 6.357], [9.647, 2.476, 6.147], [7.683, 3.226, 13.094], [2.99, 1.093, 16.373], [4.069, 8.971, 10.986], [8.111, 4.813, 9.476], [3.072, 6.487, 8.546], [7.533, 4.379, 8.049], [0.202, 5.768, 12.473], [8.498, 3.562, 5.734], [2.8, 2.696, 7.671], [2.459, 1.793, 10.081], [2.29, 4.175, 11.713], [5.262, 6.673, 12.117], [9.347, 2.106, 7.71], [7.524, 4.675, 6.462], [1.728, 5.472, 12.638], [7.769, 8.031, 7.791], [1.647, 1.926, 12.768], [6.704, 9.218, 7.821], [0.046, 6.772, 9.046], [6.291, 2.385, 12.98], [3.265, 4.152, 5.587], [8.193, 6.123, 6.078], [9.105, 8.671, 5.551], [1.731, 2.697, 11.249], [3.913, 1.538, 12.754], [9.109, 0.855, 9.906], [5.456, 1.026, 12.621], [9.963, 10.041, 5.864], [0.976, 9.902, 5.344], [5.645, 8.907, 6.636], [2.952, 1.328, 8.536], [5.651, 0.582, 11.083], [0.223, 2.813, 10.725], [6.843, 6.141, 11.846], [3.945, 7.325, 11.349], [9.214, 2.274, 10.733], [8.55, 8.971, 16.151], [9.546, 5.504, 9.391], [2.338, 2.895, 6.115], [8.244, 3.203, 14.604], [3.781, 6.564, 9.974], [7.047, 5.736, 10.294], [3.351, 7.867, 7.71], [0.69, 3.065, 5.983], [9.98, 10.101, 7.486], [4.397, 5.188, 6.225], [4.923, 10.111, 10.016], [5.925, 9.131, 9.24], [9.67, 10.123, 15.808], [5.934, 4.643, 6.022], [2.359, 10.478, 5.959], [3.961, 5.355, 7.794], [3.424, 9.337, 5.537], [2.252, 0.192, 7.592], [2.692, 1.472, 5.365], [4.458, 0.77, 8.8], [8.807, 7.499, 6.684], [10.143, 7.243, 7.547], [4.354, 6.725, 5.61], [0.045, 7.877, 10.161], [8.182, 3.378, 10.22], [8.798, 2.235, 12.328], [9.003, 0.622, 8.267], [7.481, 0.161, 7.838], [2.71, 6.828, 12.336], [3.986, 5.015, 23.227], [5.136, 3.264, 23.652], [8.274, 8.493, 19.572], [5.693, 3.422, 18.269], [0.424, 6.693, 18.118], [0.238, 10.139, 17.636], [10.386, 3.273, 23.656], [1.61, 10.387, 19.847], [4.089, 6.84, 19.753], [1.788, 0.037, 16.351], [2.694, 3.271, 23.602], [6.99, 5.021, 18.042], [5.457, 5.015, 21.838], [9.453, 6.828, 19.622], [8.4, 7.789, 15.1], [5.456, 8.516, 21.835], [10.383, 10.272, 23.651], [5.694, 10.066, 18.099], [7.941, 10.271, 23.601], [7.983, 8.52, 21.644], [5.457, 1.518, 21.833], [4.485, 0.542, 16.622], [2.692, 10.268, 23.598], [9.369, 8.381, 17.531], [1.457, 8.467, 18.045], [2.736, 1.523, 21.643], [0.621, 3.905, 15.897], [2.734, 8.522, 21.639], [6.895, 6.668, 20.027], [5.133, 10.267, 23.648], [5.131, 6.765, 23.65], [1.59, 6.75, 19.956], [5.554, 6.778, 18.19], [1.322, 10.273, 22.125], [2.905, 1.555, 19.582], [7.985, 5.019, 21.646], [10.382, 6.769, 23.652], [5.679, 6.571, 16.157], [7.94, 6.774, 23.601], [6.847, 8.371, 18.246], [6.575, 3.267, 22.126], [8.178, 1.498, 19.548], [1.325, 3.274, 22.127], [4.351, 8.486, 17.903], [1.553, 3.234, 19.904], [7.986, 1.522, 21.645], [6.858, 10.25, 19.985], [7.943, 3.271, 23.603], [3.038, 5.074, 19.573], [3.984, 8.516, 23.224], [9.234, 8.52, 23.229], [8.308, 5.025, 19.557], [6.571, 6.767, 22.127], [9.238, 5.019, 23.23], [2.69, 6.772, 23.594], [3.989, 1.517, 23.227], [9.33, 10.301, 19.253], [0.429, 3.422, 18.083], [6.573, 10.268, 22.126], [0.206, 8.522, 21.839], [9.385, 3.154, 19.503], [6.929, 3.295, 20.023], [6.754, 1.529, 18.08], [4.397, 5.043, 18.056], [9.238, 1.522, 23.23], [2.946, 8.583, 19.438], [0.208, 1.526, 21.839], [2.735, 5.017, 21.641], [1.32, 6.771, 22.123], [10.268, 1.643, 17.474], [5.484, 3.299, 16.334], [0.206, 5.021, 21.837], [0.968, 5.143, 15.394], [3.952, 4.906, 15.713], [6.607, 1.464, 15.488], [4.178, 3.144, 19.657], [4.157, 10.47, 19.43], [0.594, 6.312, 15.961], [2.825, 1.748, 13.5], [10.446, 1.837, 14.846], [9.9, 7.902, 12.373], [1.927, 5.113, 14.277], [2.807, 1.865, 14.875], [9.629, 5.025, 17.89], [8.102, 5.429, 15.817], [6.12, 8.192, 14.333], [7.255, 4.764, 12.714], [7.125, 9.77, 16.319], [1.753, 5.1, 18.03]]}, "structure_after_r2SCAN": {"cell_angstrom": [10.5, 10.5, 29.0], "elements": "O O O O O Si Si Si Si O Si Si O O O O O O O O Si Si O O Si Si O O O O Si O O Si Si O O Si O O Si Si Si Si O Si O O O O O O Si Si O O O Si O O O O O Si O O O O O Si O O Hf O Hf Hf Hf Hf O O O O O O O O O O O Hf O O O O O O O O O O O O O O Hf Hf Hf O O O O O Hf Hf Hf O O O O O Hf Hf Hf Hf Hf Hf O Hf O Hf Hf O O O O O Hf Hf O O Hf O O O B Sr Sr O O O B Sr Sr O O O Sr Sr O O O", "tags": "01101001111001001110010101100011110000111111101110000111000000000011100122111121112121122122212112121221121221212121121212212222112211112122211211111111111111111", "positions_angstrom": [[1.5, 6.109, 8.679], [2.841, 2.225, 17.303], [5.846, 10.595, 13.558], [9.453, 1.032, 5.352], [7.729, 7.487, 12.217], [4.208, 8.184, 6.357], [9.647, 2.476, 6.147], [7.811, 3.36, 12.958], [3.315, 1.194, 16.095], [4.098, 9.061, 10.968], [8.108, 4.843, 9.46], [3.072, 6.487, 8.546], [7.533, 4.379, 8.049], [0.286, 5.74, 12.521], [8.498, 3.562, 5.734], [2.8, 2.696, 7.671], [2.446, 1.778, 10.041], [2.351, 4.278, 11.498], [5.311, 6.76, 12.074], [9.347, 2.106, 7.71], [7.524, 4.675, 6.462], [1.838, 5.52, 12.512], [7.769, 8.031, 7.791], [1.768, 2.056, 12.654], [6.704, 9.218, 7.821], [0.057, 6.789, 9.044], [6.419, 2.523, 12.805], [3.265, 4.152, 5.587], [8.193, 6.123, 6.078], [9.105, 8.671, 5.551], [1.77, 2.791, 11.127], [4.031, 1.707, 12.422], [9.137, 0.877, 9.893], [5.572, 1.167, 12.444], [9.963, 10.041, 5.864], [0.976, 9.902, 5.344], [5.645, 8.907, 6.636], [2.952, 1.328, 8.536], [5.838, 0.612, 10.953], [0.258, 2.891, 10.61], [6.891, 6.252, 11.738], [3.993, 7.414, 11.294], [9.266, 2.314, 10.672], [8.916, 9.089, 15.818], [9.539, 5.538, 9.406], [2.338, 2.895, 6.115], [8.417, 3.35, 14.448], [3.841, 6.621, 9.938], [6.998, 5.763, 10.206], [3.351, 7.867, 7.71], [0.69, 3.065, 5.983], [9.98, 10.101, 7.486], [4.397, 5.188, 6.225], [4.976, 10.148, 9.984], [5.925, 9.106, 9.227], [10.018, 10.249, 15.494], [5.934, 4.643, 6.022], [2.359, 10.478, 5.959], [3.961, 5.355, 7.794], [3.424, 9.337, 5.537], [2.252, 0.192, 7.592], [2.692, 1.472, 5.365], [4.458, 0.77, 8.8], [8.807, 7.499, 6.684], [10.143, 7.243, 7.547], [4.354, 6.725, 5.61], [0.108, 7.896, 10.148], [8.193, 3.42, 10.235], [8.915, 2.273, 12.276], [9.003, 0.622, 8.267], [7.481, 0.161, 7.838], [2.727, 6.924, 12.225], [4.402, 5.096, 22.887], [5.552, 3.345, 23.312], [8.669, 8.579, 19.244], [6.076, 3.515, 17.932], [0.806, 6.757, 17.811], [0.615, 10.207, 17.333], [10.802, 3.354, 23.316], [1.998, 10.468, 19.496], [4.483, 6.918, 19.429], [2.14, 0.109, 16.052], [3.11, 3.352, 23.263], [7.385, 5.095, 17.687], [5.873, 5.096, 21.498], [9.841, 6.926, 19.301], [8.778, 7.948, 14.72], [5.872, 8.598, 21.496], [10.799, 10.353, 23.311], [6.068, 10.158, 17.822], [8.357, 10.352, 23.261], [8.399, 8.602, 21.304], [5.873, 1.599, 21.493], [4.802, 0.649, 16.406], [3.107, 10.349, 23.258], [9.726, 8.471, 17.179], [1.828, 8.531, 17.723], [3.151, 1.604, 21.304], [0.869, 3.956, 15.654], [3.15, 8.603, 21.299], [7.284, 6.734, 19.683], [5.549, 10.348, 23.308], [5.547, 6.846, 23.311], [1.995, 6.816, 19.621], [5.953, 6.86, 17.888], [1.738, 10.354, 21.786], [3.306, 1.62, 19.262], [8.4, 5.1, 21.306], [10.798, 6.85, 23.312], [6.104, 6.673, 15.854], [8.355, 6.855, 23.262], [7.227, 8.47, 17.936], [6.991, 3.348, 21.786], [8.604, 1.587, 19.2], [1.741, 3.355, 21.788], [4.735, 8.57, 17.581], [1.968, 3.325, 19.597], [8.402, 1.604, 21.305], [7.261, 10.351, 19.654], [8.359, 3.352, 23.263], [3.426, 5.142, 19.226], [4.4, 8.597, 22.884], [9.65, 8.601, 22.889], [8.688, 5.1, 19.229], [6.987, 6.848, 21.787], [9.653, 5.1, 22.89], [3.106, 6.853, 23.254], [4.405, 1.598, 22.887], [9.732, 10.353, 18.97], [0.808, 3.474, 17.803], [6.988, 10.349, 21.786], [0.622, 8.603, 21.499], [9.793, 3.244, 19.245], [7.329, 3.376, 19.681], [7.155, 1.616, 17.747], [4.784, 5.142, 17.716], [9.654, 1.603, 22.89], [3.334, 8.65, 19.103], [0.623, 1.607, 21.5], [3.151, 5.098, 21.302], [1.736, 6.852, 21.783], [10.564, 1.707, 17.231], [5.718, 3.321, 16.04], [0.621, 5.102, 21.497], [1.264, 5.175, 15.163], [4.401, 5.043, 15.335], [6.892, 1.527, 15.229], [4.576, 3.209, 19.302], [4.553, 10.531, 19.164], [0.872, 6.364, 15.675], [3.015, 1.89, 13.277], [10.598, 1.974, 14.596], [10.034, 7.946, 12.383], [2.234, 5.112, 14.085], [3.136, 1.984, 14.631], [10.016, 5.095, 17.621], [8.575, 5.597, 15.494], [6.376, 8.363, 14.14], [7.361, 4.909, 12.636], [7.472, 9.839, 15.994], [2.134, 5.168, 17.689]]}, "run_times": ["melt and quench of 2 cells with the learned potential PET-MAD, 64 runs (161 atoms): 2,542 to 6,473 s each on 4 vCPUs (AMD EPYC, Intel Xeon).", "r²SCAN relaxation, 127 runs (161 atoms): 115 to 875 s each on 16 vCPUs (AMD EPYC, Intel Xeon).", "HSE06 single point, 4 runs (161 atoms): 391 to 465 s each on 16 vCPUs (AMD EPYC)."]}